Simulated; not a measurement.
{"formula": "Cr2FeRhN", "space_group": "Pmm2", "property": "altermagnetism and spin splitting", "method": {"name": "r²SCAN", "program": "dft", "known_error": "Its classing of a given order agreed with a second analysis for all 137 antiferromagnets in our tests, so it is as sure as the calculated order and structure."}, "notes": ["The remaining notes are on the crystal's structure and ground state.", "A non-collinear magnetic order, of which none was calculated, may be lower.", "r²SCAN can give a metal moments that are too large, or that the real one lacks, and can choose the wrong order.", "r²SCAN puts the magnetic metals Cr, Fe and Co too low in energy beside many of their compounds, so this crystal's energy above the hull may be too high."], "caution": "The crystal's structure or ground state is in some doubt; see the notes after the results.", "values": {"is_altermagnet": false, "largest_spin_moment_within_a_sphere_μB": 2.82}, "structure": {"cell": {"a": 3.866, "b": 3.892, "c": 3.919}, "sites": [["Cr", "1a", 0, 0, 0], ["Cr", "1c", 0.5, 0, 0.4615], ["Fe", "1b", 0, 0.5, 0.5283], ["Rh", "1d", 0.5, 0.5, 0.9884], ["N", "1a", 0, 0, 0.5061]], "relaxed_in": "r²SCAN", "starting_structure": "a calculated one from the Alexandria database"}, "ground_state": {"method": "r²SCAN", "program": "dft", "energy_above_hull_meV_per_atom": 177, "magnetic_order": "antiferromagnetic", "kind_of_order_is_decided_in_this_method": false}, "notes_on_the_results": {"notes": ["In the calculated order, spins are opposed in all of the Cr1–Cr2 pairs at 2.65 Å and in all of the Cr1–Fe pairs at 2.68 Å. An element's sites are numbered as they come in the structure. The real crystal's pattern can be another.", "It isn't an altermagnet, since a translation takes one spin's atoms to the other's, which makes the two spins' bands the same at every k-point. None of the orders that were searched is one.", "The remaining notes are on the crystal's structure and ground state.", "The crystal's relaxation began in space group P4/mmm with 5 atoms in the primitive cell, and didn't keep that symmetry.", "The magnetic order is undecided, since the lowest states are too close to rank with confidence."]}}